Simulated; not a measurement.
{"formula": "Ra2GdCu2CoO7", "space_group": "Pmmm", "property": "electric field gradients and quadrupole couplings", "method": {"name": "r²SCAN+U (U = 3 eV on Cu and 2.3 eV on Co)", "program": "dft", "known_error": "In our tests on 74 crystals, none a known magnet or with a U, 83 quadrupole couplings lay typically 10% from the measured ones, but small ones can be far off, and in four salts with nearly degenerate d orbitals Fe's Mössbauer splittings were mostly 1.6 to 3 times too large."}, "notes": ["The gradients are for atoms at rest. Vzz is the tensor's principal value of largest size. A coupling is the size of eQVzz/h, for the isotope's tabulated quadrupole moment Q (Stone, IAEA, INDC(NDS)-0833, 2021). A site's number counts its element's sites in the structure's order.", "Spin–orbit coupling is left out, which can move the gradients at and beside Gd. In our tests it moved some heavy elements' by next to nothing, and Bi's in Bi₂Se₃ by over half.", "The gradient at Gd is less sure than the known error says: in our tests on three metals, Gd's was 0.4 to 1.6 times the measured one.", "We haven't compared a gradient at Ra with measurement, so the known error doesn't cover it.", "The gradients are those of the magnetic state, whose order, uneven filling of the orbitals or slight distortion can give a site a gradient or an asymmetry that the structure's symmetry forbids. Where it makes a site's atoms differ, the largest is given. An NQR line leaves out the hyperfine field of that order, which would split it.", "The remaining notes are on the crystal's structure and ground state.", "Nearly all the compounds of Ra from which the hull is built are copies of like elements' compounds, so a missing competing phase is likelier than usual.", "In our tests on ten oxides and oxychlorides of divalent Cu, the gap in r²SCAN with a U missed measured ones by 0.4 eV on average, and was from 1.0 too narrow to 0.4 too wide.", "r²SCAN+U can choose the wrong magnetic order, or give one to a crystal that really has none.", "Where Cu is beyond divalent, the gap and the moments can be false: r²SCAN with a U gave both to LaCuO₃, whose films are paramagnetic metals (Wang et al., arXiv:2504.07369, 2025)."], "caution": "The crystal's structure or ground state is in some doubt; see the notes after the results.", "values": {"sites": {"Ra": {"Vzz_1e21_V_per_m2": -18.2, "asymmetry": 0.56}, "Gd": {"Vzz_1e21_V_per_m2": -4.76, "asymmetry": 0.3, "isotope": "155Gd", "quadrupole_coupling_size_MHz": 146, "highest_NQR_line_MHz": 74.1}, "Cu": {"Vzz_1e21_V_per_m2": -7.48, "asymmetry": 0.03, "Vzz_axis": "along c", "isotope": "63Cu", "quadrupole_coupling_size_MHz": 39.8, "highest_NQR_line_MHz": 19.9}, "Co": {"Vzz_1e21_V_per_m2": -12.2, "asymmetry": 0.52, "isotope": "59Co", "quadrupole_coupling_size_MHz": 123, "highest_NQR_line_MHz": 25.7}, "O1": {"Vzz_1e21_V_per_m2": 15.3, "asymmetry": 0.61, "isotope": "17O", "quadrupole_coupling_size_MHz": 9.48, "highest_NQR_line_MHz": 2.68}, "O2": {"Vzz_1e21_V_per_m2": 10.7, "asymmetry": 0.28, "isotope": "17O", "quadrupole_coupling_size_MHz": 6.61, "highest_NQR_line_MHz": 1.95}, "O3": {"Vzz_1e21_V_per_m2": 10.8, "asymmetry": 0.26, "isotope": "17O", "quadrupole_coupling_size_MHz": 6.67, "highest_NQR_line_MHz": 1.97}, "O4": {"Vzz_1e21_V_per_m2": 8.57, "asymmetry": 0.78, "isotope": "17O", "quadrupole_coupling_size_MHz": 5.31, "highest_NQR_line_MHz": 1.45}}}, "structure": {"cell": {"a": 3.91, "b": 3.899, "c": 12.062}, "sites": [["Ra", "2q", 0, 0, 0.313], ["Gd", "1a", 0, 0, 0], ["Cu", "2t", 0.5, 0.5, 0.1347], ["Co", "1h", 0.5, 0.5, 0.5], ["O", "1d", 0.5, 0, 0.5], ["O", "2r", 0, 0.5, 0.121], ["O", "2s", 0.5, 0, 0.1199], ["O", "2t", 0.5, 0.5, 0.3514]], "relaxed_in": "r²SCAN+U (U = 3 eV on Cu and 2.3 eV on Co)", "starting_structure": "a guess, made by putting other elements into another crystal's structure, with its cell estimated from like compounds, by learned potentials and a fit to DFT's volumes"}, "ground_state": {"method": "r²SCAN+U", "program": "dft", "energy_above_hull_meV_per_atom": 30, "magnetic_order": "antiferromagnetic"}, "notes_on_the_results": {"notes": ["By Löwdin's projections, Cu's d orbitals hold 9.33 electrons, and dxy + dx²−y² − (dxz + dyz)/2 − dz² is −0.54, with z along the axis of Vzz. These counts move charge from anions to cations, so they compare only between sites with like neighbours, and to about 0.03 electron. A positive imbalance makes Vzz more positive, but uneven p orbitals, which aren't counted, often outweigh it.", "The remaining notes are on the crystal's structure and ground state.", "The electrons with a U may settle in several states, and this is the lowest that a search found in this cell."]}, "run_times": {"this_property": ["r²SCAN+U single point with electric field gradients (26 atoms, 100 k-points, spin-polarised): 2.4 min on 16 vCPUs (Intel Xeon).", "r²SCAN+U single point (26 atoms, 100 k-points, spin-polarised): 2.6 min on 16 vCPUs (Intel Xeon).", "Together these used 80 vCPU-minutes."]}}